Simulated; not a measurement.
{"formula": "La2Hf2O7", "space_group": "Fd-3m", "property": "the electronic and static permittivities, Born charges and optical vibrations at Γ", "method": {"name": "the dielectric response, starting from the crystal as relaxed in revPBE+D3", "program": "our DFT code", "run_in": "revPBE+D3", "as_run": ["Our DFT code calculated the response to a field and the vibrations at Γ by perturbation theory in revPBE+D3, for the relaxed crystal."], "by_quantity": ["birefringence: revPBE+D3, of the electrons alone, at long wavelengths; in size", "refractive index: revPBE+D3, of the electrons alone, at long wavelengths"], "in_general": "Perturbation theory gives the electronic permittivity and, except in most magnets, the Born charges. Where it can't take the ground state's functional, another stands in. Harmonic vibrations give the ions' part. Against measurements, r²SCAN's electronic permittivity was typically 5% off (HSE06's 2%), at worst 31% high or 66% low, and the top frequency 3%. Across 120 crystals, r²SCAN's static permittivity was typically 4% off below 20, and 21% above. Our DFT code gives the electrons' response and force constants. A repeat uses VASP. Our own scripts take slopes where runs give only forces or Berry phases, impose symmetry and sum rules, find the modes, and apply Gonze and Lee's formulas."}, "notes": ["Our DFT code calculated the response to a field and the vibrations at Γ by perturbation theory in revPBE+D3, for the relaxed crystal."], "values": {"electronic_permittivity": 4.6, "static_permittivity": 28.9, "refractive_index": 2.144, "birefringence": 0, "lowest_optical_vibration_at_Γ_in_cm⁻¹": 49, "highest_vibration_at_Γ_without_the_longitudinal_shift_in_cm⁻¹": 744, "highest_vibration_at_Γ_with_the_longitudinal_shift_in_cm⁻¹": 744}, "structure": {"origin_choice": 2, "cell": {"a": 10.78}, "sites": [["La", "16c", 0, 0, 0], ["Hf", "16d", 0.5, 0.5, 0.5], ["O", "8a", 0.125, 0.125, 0.125], ["O", "48f", 0.419, 0.125, 0.125]], "relaxed_in": "revPBE+D3", "starting_structure": "a calculated one from the Materials Project"}, "notes_on_the_results": {"notes": ["Electronic permittivity ε∞, with the ions held: 4.60. Well below the gap and above the vibrations, the mean gives a refractive index of 2.144.", "Born charges in e, as means over directions: La +4.14, Hf +5.46 (principal values +4.71, +5.84 and +5.84), O1 −2.81, O2 −2.73 (principal values −3.80, −2.45 and −1.94).", "Static permittivity, with the ions free and the cell held: 28.9. Of the 24.3 that the ions add to the mean, 9.58 comes from the vibration at 282 cm⁻¹ (kinetic energy 54% O, 34% Hf and 13% La), 7.15 from that at 161 cm⁻¹ (58% Hf, 30% O and 12% La) and 4.73 from that at 130 cm⁻¹ (84% La and 11% O). The lowest vibration that adds 0.1 or more is at 82 cm⁻¹ (50% Hf and 46% La), and adds 1.60. The polar vibrations' mean frequency, weighted by what each adds and taken over inverse squares, is 162 cm⁻¹.", "Optical vibrations at Γ, without the longitudinal shift, run from 49 to 744 cm⁻¹, and number 63. The lowest one's kinetic energy is 98% La, and the highest one's 100% O. With the field that a long polar wave brings, the polar vibrations reach 634 cm⁻¹ at most, so the highest frequency is still the 744 of one that isn't polar."]}, "run_times": {"this_calculation": ["Our DFT code, revPBE+D3 DFPT Γ-point phonons, permittivity and Born charges with their ground state (22 atoms, 3×3×3 k-mesh, further k-points of its own for the field's response): 62 s on 16 vCPUs (AMD EPYC)."]}}